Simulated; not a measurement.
{"formula": "Zn3MnFe8O16", "space_group": "P-4m2", "property": "infrared spectrum", "method": {"name": "r²SCAN+U (U = 1.7 eV on Mn and 2.5 eV on Fe), from the harmonic vibrations at Γ and the Born charges, with those charges from Berry phases, and with the electronic permittivity in HSE06", "program": "dft", "known_error": "In our tests of r²SCAN on 200 measured infrared and Raman lines of 41 crystals, half of the frequencies were within 1.6% and nine in ten within 7%, soft ones worst, but no intensity was compared with a measurement; none of those tests was on a magnet."}, "notes": ["In our tests HSE06's electronic permittivity was 5% below the measured one in MnO, and 7 to 25% below PBEsol+U's in four oxides.", "By symmetry, the optical modes are 13A1 + 6B1, seen in Raman spectra alone; 14B2 + 21E, seen in both Raman and infrared spectra; and 6A2, seen in neither.", "Only a few kinds of bond are examined in naming a mode's motion, so it may also stretch others.", "The lines are at their harmonic, transverse frequencies. Stability away from Γ wasn't calculated. Intensities are areas, averaged over directions and for a mole of the formula as it's written. A relative one has the largest as 100, and is null where symmetry forbids the line. Brackets give the direction of the field that is absorbed. Only the main shares of the kinetic energy are given.", "The remaining notes are on the crystal's structure and ground state.", "In our tests on oxides, the gap in r²SCAN with a U missed measured ones by 0.5 eV on average, and was about as often too wide as too narrow.", "r²SCAN+U can choose the wrong magnetic order, or give one to a crystal that really has none."], "structure": {"cell": {"a": 5.987, "c": 8.477}, "sites": [["Zn", "1a", 0, 0, 0], ["Zn", "2g", 0, 0.5, 0.249], ["Mn", "1c", 0.5, 0.5, 0.5], ["Fe", "4j", 0.2494, 0, 0.3736], ["Fe", "4k", 0.249, 0.5, 0.8758], ["O", "4j", 0.2313, 0, 0.6148], ["O", "4j", 0.2692, 0, 0.1339], ["O", "4k", 0.2273, 0.5, 0.6373], ["O", "4k", 0.2705, 0.5, 0.1147]], "relaxed_in": "r²SCAN+U (U = 1.7 eV on Mn and 2.5 eV on Fe)", "starting_structure": "a calculated one from the Materials Project"}, "values": {"infrared_active_lines": 35, "strongest_line_cm-1": 315, "its_intensity_km_per_mol": 8418, "total_intensity_km_per_mol": 22110, "highest_polar_longitudinal_frequency_cm-1": 635, "lines": [{"frequency_cm-1": 116, "symmetry": "E (⊥ c)", "relative_intensity": 0, "raman_active": true, "kinetic_energy": "Fe 68%, O 16%"}, {"frequency_cm-1": 119, "symmetry": "E (⊥ c)", "relative_intensity": 0, "raman_active": true, "kinetic_energy": "Zn 45%, Fe 38%"}, {"frequency_cm-1": 125, "symmetry": "A2", "relative_intensity": null, "raman_active": false, "kinetic_energy": "Fe 92%"}, {"frequency_cm-1": 126, "symmetry": "E (⊥ c)", "relative_intensity": 0, "raman_active": true, "kinetic_energy": "Fe 91%"}, {"frequency_cm-1": 162, "symmetry": "A1", "relative_intensity": null, "raman_active": true, "kinetic_energy": "Zn 84%"}, {"frequency_cm-1": 164, "symmetry": "E (⊥ c)", "relative_intensity": 0, "raman_active": true, "kinetic_energy": "Zn 70%, Fe 17%"}, {"frequency_cm-1": 169, "symmetry": "B2 (∥ c)", "relative_intensity": 0, "raman_active": true, "kinetic_energy": "Zn 71%, Fe 21%"}, {"frequency_cm-1": 170, "symmetry": "E (⊥ c)", "relative_intensity": 0, "raman_active": true, "kinetic_energy": "Zn 56%, Fe 31%"}, {"frequency_cm-1": 173, "symmetry": "B2 (∥ c)", "relative_intensity": 0, "raman_active": true, "kinetic_energy": "Zn 74%, Fe 18%"}, {"frequency_cm-1": 179, "symmetry": "B1", "relative_intensity": null, "raman_active": true, "kinetic_energy": "Fe 96%"}, {"frequency_cm-1": 180, "symmetry": "A2", "relative_intensity": null, "raman_active": false, "kinetic_energy": "Fe 97%"}, {"frequency_cm-1": 181, "symmetry": "E (⊥ c)", "relative_intensity": 0, "raman_active": true, "kinetic_energy": "Zn 43%, Mn 42%"}, {"frequency_cm-1": 189, "symmetry": "B2 (∥ c)", "relative_intensity": 0, "raman_active": true, "kinetic_energy": "Mn 66%, Fe 17%"}, {"frequency_cm-1": 216, "symmetry": "B1", "relative_intensity": null, "raman_active": true, "kinetic_energy": "Fe 99%"}, {"frequency_cm-1": 217, "symmetry": "A1", "relative_intensity": null, "raman_active": true, "kinetic_energy": "Fe 99%"}, {"frequency_cm-1": 231, "symmetry": "A1", "relative_intensity": null, "raman_active": true, "kinetic_energy": "Fe 74%, O 16%"}, {"frequency_cm-1": 236, "symmetry": "B2 (∥ c)", "relative_intensity": 0, "raman_active": true, "kinetic_energy": "Fe 69%"}, {"frequency_cm-1": 244, "symmetry": "E (⊥ c)", "relative_intensity": 0, "raman_active": true, "kinetic_energy": "Fe 81%"}, {"frequency_cm-1": 270, "symmetry": "E (⊥ c)", "relative_intensity": 0, "raman_active": true, "kinetic_energy": "Fe 47%, Zn 26%"}, {"frequency_cm-1": 315, "symmetry": "E (⊥ c)", "relative_intensity": 100, "raman_active": true, "kinetic_energy": "Fe 49%, O 38%"}, {"frequency_cm-1": 317, "symmetry": "B2 (∥ c)", "relative_intensity": 54, "raman_active": true, "kinetic_energy": "Fe 47%, O 40%"}, {"frequency_cm-1": 323, "symmetry": "A2", "relative_intensity": null, "raman_active": false, "kinetic_energy": "O 100%"}, {"frequency_cm-1": 328, "symmetry": "E (⊥ c)", "relative_intensity": 0, "raman_active": true, "kinetic_energy": "O 99%"}, {"frequency_cm-1": 333, "symmetry": "B1", "relative_intensity": null, "raman_active": true, "kinetic_energy": "O 98%"}, {"frequency_cm-1": 334, "symmetry": "A2", "relative_intensity": null, "raman_active": false, "kinetic_energy": "O 99%"}, {"frequency_cm-1": 336, "symmetry": "A1", "relative_intensity": null, "raman_active": true, "kinetic_energy": "Fe 84%, O 15%"}, {"frequency_cm-1": 337, "symmetry": "E (⊥ c)", "relative_intensity": 0, "raman_active": true, "kinetic_energy": "O 85%"}, {"frequency_cm-1": 338, "symmetry": "B2 (∥ c)", "relative_intensity": 0, "raman_active": true, "kinetic_energy": "Fe 85%"}, {"frequency_cm-1": 354, "symmetry": "B1", "relative_intensity": null, "raman_active": true, "kinetic_energy": "O 100%"}, {"frequency_cm-1": 354, "symmetry": "A1", "relative_intensity": null, "raman_active": true, "kinetic_energy": "O 98%"}, {"frequency_cm-1": 355, "symmetry": "E (⊥ c)", "relative_intensity": 46, "raman_active": true, "kinetic_energy": "Fe 49%, O 44%"}, {"frequency_cm-1": 357, "symmetry": "B2 (∥ c)", "relative_intensity": 22, "raman_active": true, "kinetic_energy": "Fe 54%, O 38%"}, {"frequency_cm-1": 366, "symmetry": "A2", "relative_intensity": null, "raman_active": false, "kinetic_energy": "O 92%"}, {"frequency_cm-1": 367, "symmetry": "E (⊥ c)", "relative_intensity": 2, "raman_active": true, "kinetic_energy": "O 90%"}, {"frequency_cm-1": 372, "symmetry": "E (⊥ c)", "relative_intensity": 1, "raman_active": true, "kinetic_energy": "O 90%"}, {"frequency_cm-1": 374, "symmetry": "E (⊥ c)", "relative_intensity": 0, "raman_active": true, "kinetic_energy": "O 88%"}, {"frequency_cm-1": 416, "symmetry": "A1", "relative_intensity": null, "raman_active": true, "kinetic_energy": "O 51%, Fe 49%"}, {"frequency_cm-1": 421, "symmetry": "B2 (∥ c)", "relative_intensity": 0, "raman_active": true, "kinetic_energy": "O 98%"}, {"frequency_cm-1": 421, "symmetry": "A1", "relative_intensity": null, "raman_active": true, "kinetic_energy": "O 51%, Fe 48%"}, {"frequency_cm-1": 434, "symmetry": "B1", "relative_intensity": null, "raman_active": true, "kinetic_energy": "O 98%"}, {"frequency_cm-1": 437, "symmetry": "A2", "relative_intensity": null, "raman_active": false, "kinetic_energy": "O 98%"}, {"frequency_cm-1": 451, "symmetry": "B2 (∥ c)", "relative_intensity": 0, "raman_active": true, "kinetic_energy": "O 94%", "motion": "stretches Zn–O"}, {"frequency_cm-1": 451, "symmetry": "E (⊥ c)", "relative_intensity": 0, "raman_active": true, "kinetic_energy": "O 94%", "motion": "stretches Zn–O"}, {"frequency_cm-1": 478, "symmetry": "B1", "relative_intensity": null, "raman_active": true, "kinetic_energy": "O 99%"}, {"frequency_cm-1": 480, "symmetry": "A1", "relative_intensity": null, "raman_active": true, "kinetic_energy": "O 99%"}, {"frequency_cm-1": 502, "symmetry": "E (⊥ c)", "relative_intensity": 0, "raman_active": true, "kinetic_energy": "O 92%", "motion": "stretches Zn–O"}, {"frequency_cm-1": 516, "symmetry": "B2 (∥ c)", "relative_intensity": 0, "raman_active": true, "kinetic_energy": "O 80%, Fe 20%"}, {"frequency_cm-1": 517, "symmetry": "E (⊥ c)", "relative_intensity": 0, "raman_active": true, "kinetic_energy": "O 90%"}, {"frequency_cm-1": 519, "symmetry": "A1", "relative_intensity": null, "raman_active": true, "kinetic_energy": "O 81%, Fe 19%"}, {"frequency_cm-1": 525, "symmetry": "E (⊥ c)", "relative_intensity": 23, "raman_active": true, "kinetic_energy": "O 85%", "motion": "stretches Zn–O"}, {"frequency_cm-1": 525, "symmetry": "B2 (∥ c)", "relative_intensity": 11, "raman_active": true, "kinetic_energy": "O 86%", "motion": "stretches Zn–O"}, {"frequency_cm-1": 539, "symmetry": "E (⊥ c)", "relative_intensity": 0, "raman_active": true, "kinetic_energy": "O 96%"}, {"frequency_cm-1": 571, "symmetry": "E (⊥ c)", "relative_intensity": 0, "raman_active": true, "kinetic_energy": "O 99%"}, {"frequency_cm-1": 571, "symmetry": "B2 (∥ c)", "relative_intensity": 0, "raman_active": true, "kinetic_energy": "O 99%"}, {"frequency_cm-1": 585, "symmetry": "A1", "relative_intensity": null, "raman_active": true, "kinetic_energy": "O 94%", "motion": "stretches Mn–O"}, {"frequency_cm-1": 595, "symmetry": "B2 (∥ c)", "relative_intensity": 0, "raman_active": true, "kinetic_energy": "O 94%", "motion": "stretches Zn–O"}, {"frequency_cm-1": 614, "symmetry": "A1", "relative_intensity": null, "raman_active": true, "kinetic_energy": "O 96%", "motion": "stretches Zn–O"}, {"frequency_cm-1": 631, "symmetry": "B2 (∥ c)", "relative_intensity": 0, "raman_active": true, "kinetic_energy": "O 96%"}, {"frequency_cm-1": 634, "symmetry": "A1", "relative_intensity": null, "raman_active": true, "kinetic_energy": "O 96%", "motion": "stretches Zn–O"}, {"frequency_cm-1": 657, "symmetry": "A1", "relative_intensity": null, "raman_active": true, "kinetic_energy": "O 100%", "motion": "stretches Zn–O"}]}, "ground_state": {"method": "r²SCAN+U", "program": "dft", "energy_above_hull_meV_per_atom": 0, "magnetic_order": "antiferromagnetic"}, "notes_on_the_results": {"notes": ["The Born charges, as means over directions and each element's atoms, are 2.40 for Zn, 2.21 for Mn, 3.45 for Fe and −2.32 for O. A line's dipole needn't follow from the mean Born charges, since their principal values run from 2.71 to 4.82 for Fe."]}, "run_times": {"this_property": ["r²SCAN+U finite-difference Γ-point phonons with their ground state (56 atoms, 32 k-points, spin-polarised): 5.8 min on one H100 GPU.", "r²SCAN+U single point with Berry-phase polarisation, 13 runs (56 atoms, 50 k-points, spin-polarised): 55 to 75 s each on one H100 GPU, summing to 14 min.", "r²SCAN+U single point with Berry-phase polarisation, 19 runs (56 atoms, 50 k-points, spin-polarised): 7.7 to 20 min each on 16 vCPUs, summing to 4.3 h.", "HSE06 single point (56 atoms, 18 k-points, spin-polarised): 2.0 min on 16 vCPUs (AMD EPYC).", "HSE06 DFPT permittivity and Born charges with their ground state (56 atoms, 18 k-points, further k-points of its own for the field's response, spin-polarised): 15 min on 32 vCPUs (AMD EPYC).", "Together these used 77 vCPU-hours and 20 min of an H100."]}}